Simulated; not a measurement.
{"material": "amorphous Al₅₈Si₂₄Zr₁₈ oxide", "family": "amorphous high-κ oxides", "design": {"base": "Al", "second": "Zr", "second_percent": 18, "third": "Si", "third_percent": 24, "fourth": null, "fourth_percent": 0, "nitrogen": 0}, "nominal_atomic_percent": {"Al": 21.4, "O": 63.1, "Si": 8.86, "Zr": 6.64}, "method": "One cell of this glass, which learned potentials quenched from the melt and DFT then relaxed. One cell's values scatter about the glass's. Springs kept the hot anions from pairing. So fast a quench leaves more disorder than a real glass has, and the composition may really crystallise or unmix. VASP then calculated the cells in r²SCAN+rVV10 at one k-point, without spin. A cell counts as relaxed if no force is over 0.15 eV/Å. A learned potential proposes how the ions follow a strain or a field, and directions in which it slides are pinned. That can leave one cell's modulus a fifth too high. The moduli are Voigt's averages, an upper bound. Neighbours are counted within 1.32 times the cation's usual distance to its three nearest anions, and their means are over the cations. The mean bond length averages each kind of bond's median. The formation energy is from the elements' crystals and molecules, whose runs had their own cutoff and k-meshes, with no correction. The electrons' responses are plain r²SCAN's. The spectrum is of independent electrons on a finer mesh, with the empty bands raised by HSE06's shift. Tauc's line is fitted where α is 30,000 to 200,000 per cm, and no gap is given where it ends well below the cells' lowest transitions. The index is at 633 nm, from ε∞ in a finite field, with that spectrum's dispersion.", "check_against_measurements": {"summary": "Against measurements on dense films and bulk glasses of oxides and oxynitrides, this method's mean error, and its root-mean-square error in a change, were: density 1% low and 5% (45 cases); Young's modulus 18% low and 21% (29 cases); index 1% high and 3% (34 cases); dielectric constant κ 3% low and 37% (76 cases); Tauc gap 13% low and 23% (31 cases, and 1 with no value). Over amorphous materials of all sorts, they were 1% high and 2% for 50 bond lengths, and 1% high and 13% for 53 coordination numbers. No formation energy or thermal conductivity was compared.", "properties": {"density": {"bar": "met", "least_change_taken_as_resolved": "12%"}, "Young's modulus": {"bar": "missed, with an error in a change of 21% (23% among films), against a bar of 11% and 64% for predicting no change", "least_change_taken_as_resolved": "26%"}, "refractive index": {"bar": "missed, with an error in a change of 4.1% among films, against a bar of 3.5% and 19% for predicting no change", "least_change_taken_as_resolved": "7%"}, "dielectric constant κ": {"bar": "missed, with an error in a change of 37% (45% among films), against a bar of 15% and 90% for predicting no change", "least_change_taken_as_resolved": "57%"}, "Tauc gap": {"bar": "missed, with an error in a change of 23%, against a bar of 9% and 39% for predicting no change", "least_change_taken_as_resolved": "26%"}, "mean bond length": {"bar": "missed, with an error in a change of 2.7% among films, against a bar of 2% and 22% for predicting no change", "least_change_taken_as_resolved": "4%"}, "mean coordination number": {"bar": "missed, with an error in a change of 13% (15% among films), against a bar of 10% and 69% for predicting no change", "least_change_taken_as_resolved": "17%"}}}, "atoms_in_the_cell": {"Al": 22, "O": 63, "Si": 9, "Zr": 6}, "density_g_per_cm3": 3.261, "youngs_modulus_gpa": 119.621, "mean_coordination": 4.676, "mean_bond_length_angstrom": 1.844, "formation_energy_ev_per_atom": -3.2, "static_dielectric_constant": 7.871, "refractive_index": 1.698, "tauc_gap_ev": 5.501, "bulk_modulus_gpa": 91.534, "shear_modulus_gpa": 46.647, "electronic_dielectric_constant": 2.832, "hse06_gap_between_levels_at_gamma_ev": 4.944, "failures": [], "structure_from_the_learned_potential": {"cubic_cell_side_angstrom": 10.833, "positions_angstrom": {"Al": [[7.803, 4.153, 6.314], [2.557, 4.036, 6.486], [0.447, 1.734, 5.842], [4.776, 7.615, 10.076], [7.569, 0.076, 3.1], [0.07, 4.758, 4.957], [8.583, 1.811, 0.492], [0.55, 3.149, 0.099], [8.694, 7.935, 2.902], [6.087, 10.642, 6.145], [9.512, 4.275, 2.166], [4.655, 4.705, 10.396], [2.974, 10.524, 5.453], [5.861, 6.729, 1.909], [8.69, 6.905, 0.297], [8.858, 10.03, 10.172], [7.238, 5.538, 8.697], [2.832, 8.094, 3.799], [3.737, 9.608, 8.202], [5.302, 9.194, 3.67], [9.664, 2.784, 8.433], [6.939, 2.792, 9.154]], "O": [[6.22, 9.973, 2.384], [1.253, 4.676, 0.595], [6.45, 4.197, 5.046], [0.208, 6.477, 5.478], [1.896, 5.516, 7.304], [6.884, 2.636, 0.183], [3.658, 9.705, 4.0], [3.119, 7.034, 5.186], [2.405, 7.108, 2.476], [4.453, 0.661, 6.166], [3.261, 2.761, 7.428], [7.784, 8.279, 7.19], [5.847, 5.268, 2.919], [5.52, 9.484, 7.577], [5.139, 0.798, 0.815], [2.696, 9.377, 6.789], [4.955, 7.545, 3.219], [0.149, 3.761, 9.273], [5.417, 7.08, 6.343], [9.53, 5.84, 1.374], [8.477, 6.145, 9.668], [9.613, 8.409, 10.62], [5.829, 1.893, 8.063], [9.452, 9.878, 8.563], [1.262, 1.572, 0.22], [4.416, 3.345, 0.573], [7.089, 0.885, 4.605], [0.601, 7.645, 8.476], [3.687, 0.433, 8.665], [5.039, 8.92, 0.375], [9.898, 8.903, 6.064], [5.985, 4.413, 9.272], [7.235, 10.21, 10.675], [9.817, 3.053, 0.944], [8.147, 3.867, 8.19], [8.772, 9.655, 3.374], [1.383, 8.748, 4.633], [8.056, 1.196, 1.988], [8.238, 2.503, 6.226], [3.491, 8.142, 9.061], [1.523, 0.572, 5.104], [0.083, 4.709, 3.208], [7.506, 7.466, 1.569], [9.305, 4.78, 5.623], [1.06, 3.438, 5.602], [6.09, 7.198, 8.874], [0.744, 10.562, 2.125], [8.558, 1.843, 9.489], [9.81, 0.324, 0.27], [3.702, 4.5, 5.278], [10.454, 7.916, 2.731], [10.551, 1.766, 7.372], [3.232, 5.26, 9.602], [0.971, 7.101, 10.808], [1.012, 9.762, 10.363], [7.497, 5.827, 6.949], [5.798, 2.673, 2.706], [5.099, 6.267, 0.387], [8.095, 7.029, 4.254], [7.953, 10.797, 6.649], [9.864, 0.912, 4.851], [8.14, 3.879, 3.066], [6.243, 9.356, 5.042]], "Si": [[8.879, 9.522, 7.148], [4.283, 1.557, 7.682], [0.352, 8.341, 9.954], [0.589, 0.169, 0.558], [5.542, 2.353, 1.11], [6.606, 3.889, 3.426], [8.4, 1.151, 5.522], [6.157, 7.965, 7.43], [5.902, 10.207, 0.741]], "Zr": [[0.004, 9.923, 3.828], [1.651, 7.51, 6.491], [1.387, 5.539, 9.39], [0.772, 6.294, 1.907], [8.977, 6.841, 5.911], [4.905, 5.893, 4.854]]}}, "structure_relaxed_by_dft": {"cubic_cell_side_angstrom": 10.694, "positions_angstrom": {"Al": [[7.669, 4.053, 6.187], [2.574, 4.11, 6.401], [0.701, 1.692, 5.802], [4.437, 7.159, 9.975], [7.319, 0.135, 3.272], [0.0, 4.726, 4.873], [8.36, 1.688, 0.44], [0.46, 3.095, 10.66], [8.538, 8.02, 2.83], [6.007, 0.26, 6.435], [9.354, 4.183, 2.005], [4.516, 4.446, 10.303], [3.024, 10.343, 5.4], [5.714, 6.716, 1.851], [8.465, 6.715, 0.193], [8.661, 9.722, 10.124], [6.777, 5.472, 8.404], [3.032, 7.85, 3.81], [3.604, 9.647, 8.292], [5.484, 8.871, 4.141], [9.64, 2.602, 8.11], [6.841, 2.752, 8.932]], "O": [[6.253, 9.501, 2.544], [1.282, 4.551, 0.491], [6.406, 3.844, 4.94], [0.142, 6.412, 5.442], [1.916, 5.507, 7.272], [6.646, 2.414, 0.022], [3.813, 9.451, 4.126], [3.191, 6.881, 5.315], [2.429, 6.866, 2.532], [4.242, 0.794, 6.148], [3.219, 2.942, 7.514], [7.659, 8.279, 7.151], [5.735, 5.168, 2.977], [5.44, 9.591, 7.601], [4.987, 0.411, 0.88], [2.65, 9.338, 6.826], [4.916, 7.351, 3.359], [0.062, 3.773, 9.021], [5.522, 7.788, 5.751], [9.493, 5.616, 1.028], [7.939, 6.275, 9.363], [9.506, 8.179, 10.507], [5.848, 1.732, 7.684], [9.325, 9.764, 8.535], [1.192, 1.548, 0.061], [4.196, 2.958, 0.404], [7.505, 1.541, 4.369], [0.532, 7.465, 8.376], [3.626, 0.62, 8.714], [5.022, 8.268, 0.701], [9.817, 8.819, 6.02], [5.654, 4.188, 8.982], [7.005, 9.682, 10.513], [9.643, 2.879, 0.883], [7.832, 3.972, 7.992], [8.765, 9.71, 3.372], [1.486, 8.583, 4.553], [7.553, 0.932, 1.767], [8.741, 2.587, 6.397], [3.349, 8.263, 9.218], [1.683, 0.581, 4.893], [10.686, 4.624, 3.127], [7.471, 7.263, 1.585], [9.036, 4.843, 5.424], [1.073, 3.471, 5.549], [5.594, 7.017, 8.428], [0.805, 10.431, 2.032], [8.455, 1.868, 9.244], [9.58, 0.235, 0.303], [3.855, 4.443, 5.314], [10.28, 7.758, 2.699], [0.141, 1.537, 7.403], [3.326, 5.587, 9.637], [1.074, 7.046, 0.011], [0.975, 9.656, 10.146], [6.91, 5.754, 6.545], [5.55, 2.525, 2.582], [5.254, 5.869, 0.38], [7.833, 7.263, 4.25], [8.005, 0.154, 6.564], [10.023, 0.935, 4.83], [7.915, 3.809, 2.759], [6.326, 10.182, 4.884]], "Si": [[8.812, 9.499, 7.087], [4.131, 1.651, 7.61], [0.358, 8.211, 9.832], [0.537, 0.169, 0.483], [5.362, 2.01, 1.019], [6.437, 3.686, 3.293], [8.596, 1.304, 5.465], [5.997, 8.085, 7.264], [5.823, 9.694, 0.941]], "Zr": [[0.135, 9.847, 3.773], [1.639, 7.481, 6.402], [1.375, 5.508, 9.277], [0.761, 6.209, 1.889], [8.779, 6.847, 5.831], [5.158, 5.784, 4.941]]}}, "run_times": ["melt and quench on the learned potential PET-MAD-S 1.6 (with VASP's single points, to correct its pressure), 6 runs (100 to 103 atoms): 4,737 to 6,498 s each on 4 vCPUs (AMD EPYC).", "r²SCAN+rVV10 relaxation in VASP, 6 runs (100 to 103 atoms): 136 to 850 s each on 16 vCPUs (AMD EPYC, Intel Xeon).", "r²SCAN response to a field in VASP, 4 runs (100 to 103 atoms): 508 to 2,015 s each on 16 vCPUs (AMD EPYC, Intel Xeon).", "r²SCAN+rVV10 force constants in VASP, 4 runs (100 to 103 atoms): 256 to 538 s each on 16 vCPUs (AMD EPYC).", "r²SCAN+rVV10 elastic constants in VASP, 6 runs (100 to 103 atoms): 590 to 1,055 s each on 16 vCPUs (AMD EPYC, Intel Xeon).", "HSE06 levels in VASP, 4 runs (100 to 103 atoms): 132 to 207 s each on 16 vCPUs (AMD EPYC).", "r²SCAN optical spectrum in VASP, 4 runs (100 to 103 atoms): 444 to 704 s each on 16 vCPUs (AMD EPYC)."]}